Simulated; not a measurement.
{"formula": "La2SnF8", "space_group": "C2/m", "property": "orbital make-up of the electronic states", "method": {"name": "r²SCAN, with Löwdin's projections of the states", "program": "our DFT code", "known_error": "In our tests on 61 crystals, our DFT code and VASP agreed within 0.05 eV on a centre and 1 point on a share nine times in ten, but another choice of orbitals often changes a share by 10 to 60% of itself, and typically moves a centre by 0.1 eV, or by 0.3 for an early metal's d and 0.7 for a metal's p."}, "notes": ["Our DFT code projects the states on free atoms' orbitals, made orthogonal by Löwdin's method, and our own script averages over energy, so counts and shares are approximate.", "A shell's centre is the mean energy of the middle 80% of its filled states, over all its element's atoms, and its marks are the means around their 10% and 90% points. Its count includes its share of the bonds, so a formally empty shell has one too.", "What a shell has below the lowest energy that is counted, as in the 2s bands of N, O and F, is left out, so its count can be short.", "Energies are from the valence-band top, and states are counted down to −12 eV, or −17 for Sn 5s. A shell may have gaps between its marks, so its centre is a mean and needn't be a level. Weight in a distant band can pull a mark far out, and the centre too.", "The shares of the highest filled and the lowest empty state are means over any states that are degenerate with them. Those within 0.3 eV can differ, since a flatter band nearby can outweigh that state.", "The rest of the states lies in shells that aren't named, such as most elements' outer s, or in no orbital, as between the atoms. Most metals' empty p shells aren't projected on, so their neighbours' counts and shares take in part of that weight.", "The d shell of La is wide enough to take in part of the neighbours' states, so its weight in the filled states can be too high.", "The f shell of La is empty in the free atom, so its count is mixed in from other states, and its weight in the filled states depends much on the projection.", "r²SCAN puts the empty f levels of La too low, so their share of the lowest empty states can be too high.", "These states are calculated without spin–orbit coupling, which would split Sn 5p.", "The remaining notes are on the crystal's structure and ground state.", "The gap of a halide in r²SCAN is typically 25 to 35% too narrow, by our tests."], "values": {"filled_shells": {"La 5d": {"electrons_per_atom": 0.9, "centre_eV": -4.3, "lower_mark_eV": -5.1, "upper_mark_eV": -3.1}, "La 4f": {"electrons_per_atom": 0.2, "centre_eV": -3.54, "lower_mark_eV": -4.6, "upper_mark_eV": -2.5}, "Sn 5s": {"electrons_per_atom": 1.9, "centre_eV": -2.97, "lower_mark_eV": -6.4, "upper_mark_eV": -0.1}, "Sn 5p": {"electrons_per_atom": 0.7, "centre_eV": -4.41, "lower_mark_eV": -5.1, "upper_mark_eV": -3.4}, "F 2p": {"electrons_per_atom": 5.5, "centre_eV": -3.54, "lower_mark_eV": -4.8, "upper_mark_eV": -2.6}}, "shares_within_0.3_eV_of_the_valence_band_top_percent": {"Sn 5s": 51, "F 2p": 44, "La 5d": 1, "La 4f": 1, "the rest": 2}, "shares_within_0.3_eV_of_the_conduction_band_bottom_percent": {"La 4f": 90, "Sn 5p": 6, "La 5d": 2, "F 2p": 1, "the rest": 1}, "shares_of_the_highest_filled_state_percent": {"Sn 5s": 53, "F 2p": 45, "La 4f": 1, "the rest": 1}, "shares_of_the_lowest_empty_state_percent": {"Sn 5p": 59, "La 4f": 19, "F 2p": 7, "the rest": 15}}, "structure": {"cell": {"a": 14.515, "b": 4.006, "c": 5.841, "beta": 112.19}, "sites": [["La", "4i", 0.3286, 0, 0.3261], ["Sn", "2a", 0, 0, 0], ["F", "4i", 0.0973, 0, 0.4479], ["F", "4i", 0.1754, 0, 0.9542], ["F", "4i", 0.2896, 0, 0.6859], ["F", "4i", 0.4731, 0, 0.2219]], "relaxed_in": "r²SCAN", "starting_structure": "a calculated one from the Alexandria database"}, "ground_state": {"method": "r²SCAN", "program": "our DFT code", "energy_above_hull_meV_per_atom": 64, "magnetic_order": "none"}, "run_times": {"this_property": ["Our DFT code, r²SCAN single point with density of states (11 atoms, 245 k-points, 2,250-point k-mesh for the density of states): 30 s on 16 vCPUs (AMD EPYC)."]}}